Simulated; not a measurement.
{"material": "amorphous Si₁O₁.₂₂N₀.₅₂ on monolayer MoS₂", "family": "amorphous insulators on monolayer channels", "design": {"channel": "MoS2", "host": "Si", "guest": null, "share": 0.3, "nitrogen": 0.3}, "what": "one periodic stack of amorphous Si₁O₁.₂₂N₀.₅₂ and monolayer MoS₂, with two interfaces", "formula": "Mo12H8N26O61S24Si48", "method": "A stack is periodic, with one perfect trigonal prismatic sheet of 12 formula units between the two faces of a film of the insulator. The film was melted and quenched alone by the learned potential PET-MAD, with every mass set to 25 u, and four hydrogens on each face, which extra anions balance (two H₂O in an oxide). Restraints kept it within 21 Å, the anions apart, and each hydrogen on an anion near its face. That potential, with D3's dispersion, laid the sheet on the film and set the stack's height. Then r²SCAN+rVV10 relaxed its atoms for up to about eight steps at Γ, and r²SCAN at one other k-point lined up the sheet and the film's middle by the potentials at their atoms. The insulator's edges are medians over 6 cells of the glass alone, which PET-MAD quenched and r²SCAN relaxed. They are from PBE0 with 1/ε∞ of exact exchange, in one snapshot of PET-MAD's zero-point and 300 K vibrations. The sheet is cut from the 2H crystal, as r²SCAN+rVV10 relaxes that. Its edges are the free sheet's in HSE06, each moved as spin–orbit coupling moves r²SCAN's. The code is our DFT code, but for the crystal, the spin–orbit shifts and the glass's ε∞, which are VASP's.", "check_against_measurements": {"summary": "This method failed its check, against 20 barriers for holes by photoemission on MoS₂ and WS₂ of one or more layers. A change of insulator was 1.31 eV off (root mean square), where 0.5 was allowed and predicting no change gives 1.28. The values were 1.0 eV off, and the worst, one each of TiO₂ and ZnO, 2.5 eV. Three changes of channel on silica were 0.95 eV off, against 0.57. Six conduction edges by internal photoemission were from 0.4 eV too low to 1.4 eV too high. These figures are from before hydrogen was tethered to the anions in the melt. The channel's gap, which the barrier for electrons subtracts, is unchecked, as are the density, the permittivity and the bonds.", "properties": {}}, "caveats": ["The barriers rest on the dipoles of the film's faces, which the potential and the assumed amount of hydrogen set, and the standard errors leave that out. The potential feels no long-range field, and nothing keeps a film unpolarised. So a stack's barriers are for the film's middle, between faces whose own can differ by 2 eV. An insulator that is grown on a sheet may meet it quite differently, and its screening of the sheet's gap isn't included.", "A stack has a gap if r²SCAN gives it over 0.3 eV at its one k-point. The others are averaged in, and the mean is unsound if they are the majority.", "By our own rule, a cell is partly crystallised if its cations' strongest Bragg peak is over half a perfect crystal's. Glassy ones have 0.15 to 0.4 of it, and some lie between.", "The hybrid's gaps of these glasses can miss those of real films by about 2 eV either way. Silica's is 9.9 eV against a measured 8.9 (Afanas'ev and Stesmans, 2000).", "The quick quench leaves defects in some films, such as molecules of water, or silicon with under four anions."], "against_photoemission": "This very pair wasn't compared. In the check's SiO₂ on monolayer MoS₂, the insulator's conduction edge over the channel's valence edge is 1.41 eV above one group's measured value. In the check's SiO₂ on multilayer MoS₂, the insulator's conduction edge over the channel's valence edge is 0.97 eV above one group's measured value. Nitrogen moves the valence edge, and this design may miss by another amount.", "this_stack": {"electron_barrier_ev": 1.073, "hole_barrier_ev": 3.413, "r2scan_gap_at_one_k_point_ev": 0.022}, "mean_of_all_stacks": {"electron_barrier_ev": 2.7, "hole_barrier_ev": 1.786, "percent_with_a_gap": 62.5}, "partly_crystallised": false, "strongest_bragg_peak_of_the_cations": 0.27, "closest_pair_across_without_hydrogen": {"atoms": "S–Si", "angstrom": 2.13}, "hydrogens_on_no_anion": 0, "oxygens_with_two_or_more_hydrogens": 1, "silicons_with_under_four_anions": 2, "quench_ps": 13.8, "structure_from_learned_potential": {"lattice_angstrom": [[11.0, 0.0, 0.0], [-5.5, 9.526, 0.0], [0.0, 0.0, 27.229]], "sites_fractional": [["Mo", 0.1427, 0.6876, 0.0586], ["S", 0.8085, 0.3542, 0.0012], ["S", 0.8069, 0.3532, 0.1153], ["Mo", 0.3089, 0.0206, 0.0594], ["S", 0.9756, 0.6872, 0.0015], ["S", 0.9766, 0.6872, 0.1155], ["Mo", 0.1415, 0.1864, 0.0599], ["S", 0.8054, 0.8541, 0.0052], ["S", 0.8079, 0.8545, 0.1158], ["Mo", 0.3069, 0.5196, 0.06], ["S", 0.9771, 0.1882, 0.0023], ["S", 0.9744, 0.1881, 0.1169], ["Mo", 0.4739, 0.8531, 0.0598], ["S", 0.1428, 0.5205, 0.002], ["S", 0.1403, 0.5214, 0.1163], ["Mo", 0.4744, 0.3529, 0.0596], ["S", 0.1436, 0.0222, 0.0024], ["S", 0.1417, 0.0193, 0.1168], ["Mo", 0.6363, 0.6827, 0.0599], ["S", 0.3074, 0.353, 0.0028], ["S", 0.3079, 0.353, 0.117], ["Mo", 0.8079, 0.0247, 0.0593], ["S", 0.4709, 0.685, 0.0031], ["S", 0.4733, 0.6861, 0.1175], ["Mo", 0.6405, 0.1874, 0.0583], ["S", 0.3098, 0.855, 0.0021], ["S", 0.3077, 0.8537, 0.1166], ["Mo", 0.8079, 0.5205, 0.0589], ["S", 0.4735, 0.1873, 0.0019], ["S", 0.4757, 0.1872, 0.1164], ["Mo", 0.9781, 0.8541, 0.0591], ["S", 0.6394, 0.5188, 0.0023], ["S", 0.6414, 0.5196, 0.117], ["Mo", 0.9751, 0.3542, 0.0589], ["S", 0.6392, 0.0195, 0.002], ["S", 0.6416, 0.0236, 0.1155], ["O", 0.2729, 0.7423, 0.4005], ["N", 0.4205, 0.7088, 0.5135], ["Si", 0.2136, 0.7304, 0.2916], ["O", 0.8086, 0.8049, 0.7454], ["Si", 0.9377, 0.4221, 0.4128], ["O", 0.9232, 0.214, 0.8472], ["O", 0.6286, 0.0108, 0.8418], ["O", 0.2594, 0.0289, 0.5644], ["O", 0.4073, 0.4195, 0.327], ["Si", 0.5171, 0.9304, 0.7954], ["O", 0.5029, 0.0969, 0.2709], ["N", 0.1376, 0.6231, 0.6707], ["O", 0.112, 0.5067, 0.5353], ["Si", 0.7903, 0.3237, 0.3402], ["Si", 0.1294, 0.0487, 0.5481], ["O", 0.5589, 0.7497, 0.3475], ["Si", 0.5523, 0.3792, 0.4768], ["N", 0.0853, 0.654, 0.7722], ["O", 0.8499, 0.7015, 0.2059], ["Si", 0.9694, 0.2167, 0.3001], ["Si", 0.5551, 0.6535, 0.3921], ["Si", 0.9552, 0.3816, 0.5183], ["O", 0.4615, 0.9678, 0.553], ["O", 0.9358, 0.4568, 0.4681], ["N", 0.1536, 0.2089, 0.5726], ["O", 0.5044, 0.5221, 0.4884], ["N", 0.8964, 0.3231, 0.2951], ["Si", 0.2658, 0.3423, 0.6122], ["Si", 0.5673, 0.6984, 0.4966], ["Si", 0.7178, 0.8423, 0.7814], ["Si", 0.2549, 0.5641, 0.6813], ["N", 0.2476, 0.9937, 0.41], ["O", 0.0525, 0.6292, 0.2759], ["N", 0.5095, 0.3, 0.8127], ["Si", 0.7733, 0.6472, 0.7329], ["O", 0.3261, 0.8202, 0.2478], ["Si", 0.7955, 0.8569, 0.9258], ["Si", 0.2233, 0.6324, 0.7899], ["N", 0.6054, 0.9041, 0.2725], ["O", 0.1032, 0.4474, 0.2373], ["O", 0.793, 0.7328, 0.6176], ["O", 0.8006, 0.9989, 0.9076], ["O", 0.0961, 0.4724, 0.3944], ["Si", 0.5264, 0.2994, 0.6461], ["N", 0.1117, 0.474, 0.8226], ["N", 0.9697, 0.0976, 0.2598], ["Si", 0.3002, 0.8775, 0.4342], ["O", 0.8642, 0.4918, 0.3697], ["Si", 0.354, 0.4306, 0.454], ["O", 0.3496, 0.3683, 0.763], ["N", 0.945, 0.2294, 0.5093], ["O", 0.6275, 0.7086, 0.8167], ["N", 0.374, 0.5447, 0.4066], ["O", 0.5935, 0.6299, 0.2678], ["O", 0.9267, 0.4288, 0.7354], ["Si", 0.2354, 0.1345, 0.4388], ["O", 0.0794, 0.2708, 0.7616], ["N", 0.5243, 0.2632, 0.7062], ["Si", 0.5031, 0.2031, 0.7599], ["O", 0.854, 0.4555, 0.2145], ["O", 0.6865, 0.5324, 0.8694], ["Si", 0.8299, 0.7576, 0.5596], ["O", 0.6432, 0.5767, 0.373], ["Si", 0.7546, 0.5962, 0.6502], ["Si", 0.2684, 0.2697, 0.3395], ["N", 0.1986, 0.2519, 0.8429], ["O", 0.8341, 0.9713, 0.8132], ["O", 0.8196, 0.61, 0.5425], ["O", 0.8021, 0.8351, 0.3033], ["Si", 0.9664, 0.4688, 0.2509], ["O", 0.394, 0.3218, 0.6302], ["Si", 0.0793, 0.2994, 0.8216], ["N", 0.2242, 0.3961, 0.6715], ["N", 0.6782, 0.4165, 0.4395], ["O", 0.5076, 0.1687, 0.6126], ["O", 0.9279, 0.8492, 0.9044], ["O", 0.32, 0.9179, 0.6395], ["Si", 0.6376, 0.7806, 0.2949], ["Si", 0.6853, 0.4373, 0.8238], ["Si", 0.7355, 0.445, 0.5616], ["N", 0.4319, 0.4833, 0.8615], ["Si", 0.938, 0.9855, 0.3091], ["Si", 0.4033, 0.8599, 0.5073], ["O", 0.8293, 0.2659, 0.39], ["O", 0.6231, 0.7502, 0.4407], ["Si", 0.2733, 0.5908, 0.5504], ["Si", 0.4725, 0.4684, 0.2705], ["N", 0.6064, 0.9374, 0.2156], ["O", 0.1906, 0.2066, 0.3914], ["Si", 0.2768, 0.7566, 0.6375], ["N", 0.8191, 0.402, 0.8292], ["O", 0.2657, 0.7146, 0.5812], ["O", 0.0573, 0.9578, 0.3322], ["N", 0.3214, 0.1532, 0.3201], ["Si", 0.9682, 0.4788, 0.7936], ["N", 0.8923, 0.6415, 0.6933], ["O", 0.1533, 0.3214, 0.3118], ["Si", 0.0089, 0.5935, 0.7123], ["O", 0.645, 0.587, 0.6934], ["Si", 0.2556, 0.5943, 0.3814], ["N", 0.388, 0.2921, 0.451], ["Si", 0.2242, 0.4755, 0.2763], ["O", 0.5853, 0.3557, 0.5322], ["Si", 0.5996, 0.6158, 0.8659], ["Si", 0.2128, 0.9868, 0.3465], ["N", 0.6336, 0.3205, 0.3357], ["Si", 0.4925, 0.227, 0.2955], ["N", 0.1263, 0.1003, 0.4876], ["O", 0.4648, 0.9448, 0.4542], ["Si", 0.3733, 0.3449, 0.8215], ["Si", 0.6886, 0.4578, 0.3825], ["O", 0.6078, 0.8875, 0.7589], ["O", 0.7016, 0.7663, 0.5321], ["N", 0.2623, 0.6112, 0.3167], ["Si", 0.4867, 0.9483, 0.2527], ["O", 0.9178, 0.0992, 0.3438], ["O", 0.4825, 0.0498, 0.7749], ["O", 0.6447, 0.7228, 0.9119], ["O", 0.2306, 0.8598, 0.3255], ["O", 0.3872, 0.7086, 0.6611], ["O", 0.341, 0.467, 0.243], ["O", 0.9815, 0.8995, 0.5555], ["O", 0.3677, 0.7779, 0.8053], ["Si", 0.0952, 0.2354, 0.5128], ["O", 0.3144, 0.4922, 0.5834], ["O", 0.8382, 0.3823, 0.5556], ["O", 0.2403, 0.8171, 0.4898], ["O", 0.7412, 0.5461, 0.7786], ["Si", 0.3873, 0.0239, 0.5913], ["N", 0.6821, 0.4401, 0.6217], ["Si", 0.7933, 0.0532, 0.8528], ["O", 0.5053, 0.3459, 0.255], ["O", 0.2197, 0.3854, 0.4867], ["O", 0.2666, 0.549, 0.7433], ["Si", 0.2246, 0.3698, 0.7331], ["H", 0.0004, 0.1011, 0.2248], ["H", 0.8532, 0.6137, 0.2083], ["H", 0.6993, 0.0281, 0.2101], ["H", 0.7693, 0.683, 0.2251], ["H", 0.3536, 0.4862, 0.8801], ["H", 0.9586, 0.7934, 0.9227], ["H", 0.1912, 0.2287, 0.8794], ["H", 0.8292, 0.3604, 0.8612]]}, "structure_after_r2scan": {"lattice_angstrom": [[11.0, 0.0, 0.0], [-5.5, 9.526, 0.0], [0.0, 0.0, 27.229]], "sites_fractional": [["Mo", 0.119, 0.6957, 0.0597], ["S", 0.7844, 0.3617, 0.0018], ["S", 0.7816, 0.3596, 0.1163], ["Mo", 0.2821, 0.0268, 0.0604], ["S", 0.9524, 0.6935, 0.0029], ["S", 0.9519, 0.6926, 0.1164], ["Mo", 0.1167, 0.1933, 0.061], ["S", 0.7821, 0.8592, 0.0065], ["S", 0.784, 0.8606, 0.1157], ["Mo", 0.2843, 0.5278, 0.0609], ["S", 0.9529, 0.1969, 0.0033], ["S", 0.9502, 0.196, 0.1183], ["Mo", 0.4495, 0.8591, 0.0604], ["S", 0.1177, 0.527, 0.0031], ["S", 0.1157, 0.5278, 0.1173], ["Mo", 0.45, 0.3617, 0.0606], ["S", 0.1203, 0.031, 0.0029], ["S", 0.1187, 0.028, 0.1187], ["Mo", 0.6063, 0.6858, 0.0612], ["S", 0.2823, 0.3601, 0.0036], ["S", 0.2832, 0.3603, 0.118], ["Mo", 0.7849, 0.0348, 0.0603], ["S", 0.446, 0.6919, 0.0032], ["S", 0.4472, 0.6932, 0.1189], ["Mo", 0.6182, 0.1963, 0.0588], ["S", 0.2855, 0.862, 0.003], ["S", 0.2839, 0.8609, 0.1174], ["Mo", 0.7833, 0.5258, 0.0597], ["S", 0.4485, 0.1947, 0.0028], ["S", 0.4511, 0.1939, 0.1171], ["Mo", 0.9601, 0.8639, 0.0604], ["S", 0.6148, 0.5251, 0.0034], ["S", 0.6176, 0.5258, 0.1182], ["Mo", 0.9482, 0.3602, 0.06], ["S", 0.6154, 0.0273, 0.0028], ["S", 0.616, 0.0306, 0.1162], ["O", 0.2834, 0.7411, 0.3993], ["N", 0.4271, 0.7063, 0.5132], ["Si", 0.2268, 0.7302, 0.2895], ["O", 0.8091, 0.8025, 0.7452], ["Si", 0.9471, 0.4215, 0.4121], ["O", 0.9228, 0.2102, 0.8456], ["O", 0.6287, 0.0107, 0.8403], ["O", 0.2635, 0.0244, 0.5638], ["O", 0.4194, 0.4188, 0.3265], ["Si", 0.5179, 0.928, 0.7948], ["O", 0.5154, 0.0966, 0.2701], ["N", 0.1399, 0.6191, 0.6706], ["O", 0.1187, 0.5037, 0.5353], ["Si", 0.8018, 0.323, 0.3394], ["Si", 0.1354, 0.0464, 0.5471], ["O", 0.5651, 0.7489, 0.3475], ["Si", 0.5606, 0.3769, 0.4761], ["N", 0.0871, 0.6493, 0.7719], ["O", 0.8747, 0.7192, 0.2228], ["Si", 0.9807, 0.2143, 0.2995], ["Si", 0.564, 0.6521, 0.3913], ["Si", 0.9621, 0.3812, 0.5172], ["O", 0.466, 0.9655, 0.5525], ["O", 0.9452, 0.4589, 0.4674], ["N", 0.1594, 0.2067, 0.5715], ["O", 0.5119, 0.5203, 0.4877], ["N", 0.9096, 0.3223, 0.2953], ["Si", 0.2705, 0.3397, 0.6119], ["Si", 0.574, 0.6962, 0.4956], ["Si", 0.7165, 0.8371, 0.7818], ["Si", 0.2577, 0.5607, 0.6814], ["N", 0.2578, 0.9918, 0.4089], ["O", 0.0671, 0.6288, 0.2729], ["N", 0.5143, 0.3017, 0.812], ["Si", 0.7762, 0.6455, 0.7332], ["O", 0.3423, 0.8208, 0.247], ["Si", 0.7839, 0.8571, 0.9283], ["Si", 0.2246, 0.6283, 0.7906], ["N", 0.6219, 0.9081, 0.2722], ["O", 0.1118, 0.4414, 0.2364], ["O", 0.799, 0.7302, 0.617], ["O", 0.7948, 0.0007, 0.9083], ["O", 0.1057, 0.4715, 0.394], ["Si", 0.5316, 0.2973, 0.6458], ["N", 0.1133, 0.4691, 0.8218], ["N", 0.9796, 0.0937, 0.2598], ["Si", 0.309, 0.8752, 0.4331], ["O", 0.8742, 0.4914, 0.3694], ["Si", 0.362, 0.4277, 0.4529], ["O", 0.351, 0.3654, 0.7631], ["N", 0.9532, 0.2296, 0.5078], ["O", 0.6244, 0.6997, 0.815], ["N", 0.3829, 0.5429, 0.4059], ["O", 0.602, 0.6312, 0.2681], ["O", 0.9247, 0.4253, 0.7356], ["Si", 0.2444, 0.1324, 0.4375], ["O", 0.0804, 0.2675, 0.761], ["N", 0.5292, 0.262, 0.7056], ["Si", 0.5097, 0.2032, 0.7599], ["O", 0.8574, 0.4508, 0.2164], ["O", 0.6883, 0.5346, 0.8695], ["Si", 0.8355, 0.7551, 0.5592], ["O", 0.6549, 0.5776, 0.373], ["Si", 0.7597, 0.594, 0.6502], ["Si", 0.2803, 0.2682, 0.338], ["N", 0.1984, 0.2448, 0.8422], ["O", 0.8308, 0.9638, 0.8148], ["O", 0.8255, 0.6078, 0.542], ["O", 0.8098, 0.8333, 0.3082], ["Si", 0.9767, 0.466, 0.2495], ["O", 0.399, 0.3192, 0.6294], ["Si", 0.0802, 0.2941, 0.8216], ["N", 0.2281, 0.393, 0.6712], ["N", 0.6866, 0.4146, 0.4388], ["O", 0.5117, 0.1664, 0.6119], ["O", 0.9153, 0.8463, 0.9073], ["O", 0.3231, 0.9141, 0.6388], ["Si", 0.6482, 0.7811, 0.2954], ["Si", 0.6891, 0.4387, 0.8246], ["Si", 0.7418, 0.4426, 0.5612], ["N", 0.4298, 0.4806, 0.8611], ["Si", 0.9476, 0.9827, 0.3093], ["Si", 0.41, 0.8576, 0.5068], ["O", 0.8388, 0.2656, 0.3899], ["O", 0.631, 0.7487, 0.4402], ["Si", 0.2802, 0.5886, 0.5502], ["Si", 0.4848, 0.4691, 0.2699], ["N", 0.6229, 0.941, 0.2142], ["O", 0.2028, 0.2069, 0.3903], ["Si", 0.2787, 0.7522, 0.6372], ["N", 0.8225, 0.4024, 0.8306], ["O", 0.271, 0.7121, 0.5806], ["O", 0.0693, 0.9573, 0.3318], ["N", 0.3343, 0.1525, 0.3193], ["Si", 0.9691, 0.4746, 0.794], ["N", 0.896, 0.6403, 0.6934], ["O", 0.1657, 0.3197, 0.3109], ["Si", 0.0108, 0.5901, 0.7128], ["O", 0.6489, 0.5839, 0.6929], ["Si", 0.265, 0.5926, 0.3799], ["N", 0.3962, 0.2896, 0.4509], ["Si", 0.2348, 0.4733, 0.2747], ["O", 0.5925, 0.3527, 0.5315], ["Si", 0.5972, 0.6142, 0.8664], ["Si", 0.2245, 0.9855, 0.3448], ["N", 0.6446, 0.3194, 0.3352], ["Si", 0.505, 0.2269, 0.294], ["N", 0.1349, 0.0996, 0.4867], ["O", 0.473, 0.9425, 0.4539], ["Si", 0.3741, 0.3413, 0.8219], ["Si", 0.6975, 0.4557, 0.3815], ["O", 0.608, 0.8836, 0.7585], ["O", 0.7071, 0.7633, 0.5317], ["N", 0.2722, 0.6086, 0.3155], ["Si", 0.5025, 0.9496, 0.2514], ["O", 0.9324, 0.0998, 0.344], ["O", 0.4816, 0.0456, 0.7733], ["O", 0.6353, 0.7244, 0.9105], ["O", 0.2415, 0.8579, 0.3241], ["O", 0.3894, 0.7046, 0.6607], ["O", 0.3515, 0.4631, 0.2422], ["O", 0.9865, 0.8977, 0.5544], ["O", 0.3687, 0.7747, 0.8049], ["Si", 0.1029, 0.2345, 0.5114], ["O", 0.321, 0.4897, 0.583], ["O", 0.8451, 0.3806, 0.5548], ["O", 0.2472, 0.8138, 0.4886], ["O", 0.7486, 0.5447, 0.7784], ["Si", 0.3919, 0.0208, 0.5912], ["N", 0.6878, 0.4381, 0.6211], ["Si", 0.7917, 0.0506, 0.8531], ["O", 0.5186, 0.3471, 0.2545], ["O", 0.2285, 0.3841, 0.4859], ["O", 0.2696, 0.5465, 0.7429], ["Si", 0.2262, 0.3656, 0.7333], ["H", 0.0016, 0.0912, 0.224], ["H", 0.8789, 0.6328, 0.2189], ["H", 0.7138, 0.0337, 0.2087], ["H", 0.7781, 0.688, 0.2149], ["H", 0.3565, 0.4712, 0.8857], ["H", 0.9436, 0.7884, 0.9256], ["H", 0.1855, 0.2109, 0.8776], ["H", 0.8339, 0.3634, 0.863]]}, "definitions": "The barrier for holes is the channel's valence edge less the insulator's, and that for electrons is the insulator's conduction edge less the channel's. By our own rule, the glass's valence edge passes over one filled level for every 20 anions, which in oxides usually puts it 0.2 to 0.7 eV under the highest, and with nitrogen can put it further. Its conduction edge passes over up to as many empty levels that are spread over fewer than ten atoms.", "run_times": ["r²SCAN and HSE06 on the channel in our DFT code, 2 runs (3 to 12 atoms): 8 to 30 s each on 16 vCPUs (AMD EPYC, Intel Xeon).", "melt, quench and vibrations of the glass with PET-MAD, 6 runs (118 atoms): 2,823 to 2,901 s each on 4 vCPUs (AMD EPYC).", "r²SCAN relaxation of the glass in our DFT code, 6 runs (118 atoms): 81 to 374 s each on 16 vCPUs (AMD EPYC, Intel Xeon).", "levels of the glass in our DFT code, once with HSE06 and twice with dielectric-dependent PBE0, 6 runs (118 atoms): 159 to 203 s each on 16 vCPUs (AMD EPYC).", "melt and quench of the film with PET-MAD, 16 runs (143 atoms): 2,606 to 3,207 s each on 4 vCPUs (AMD EPYC).", "relaxation of the sheet on the film with PET-MAD and D3, 16 runs (179 atoms): 239 to 822 s each on 4 vCPUs (AMD EPYC, Intel Xeon).", "r²SCAN+rVV10 relaxation of the stack in our DFT code, 16 runs (179 atoms): 53 to 170 s each on 16 vCPUs (AMD EPYC, Intel Xeon)."]}